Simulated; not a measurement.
{"formula": "La2CoGa6", "space_group": "Fm-3m", "property": "plasma frequency and Fermi velocity", "method": {"name": "r²SCAN", "program": "The DFT code and BoltzTraP2 26.3.1", "known_error": "In our tests on 28 metals, its plasma frequencies missed the measured ones by 13% in the median and were mostly too high, most of all in the magnets Fe and FeSn, at 1.7 and 2.6 times the measured."}, "notes": ["BoltzTraP2 interpolated the bands from 990 irreducible k-points. The sums over the Fermi surface are at 300 K, without spin–orbit coupling, averaged over magnetic domains. The plasma frequency is Drude's, unscreened. All electrons are taken to have one mean free path λ, which isn't calculated. Correlations that make electrons heavier are left out.", "These are the figures of the magnetic order that is given, and can change much with that order.", "The remaining notes are on the crystal's structure and ground state.", "r²SCAN puts the magnetic metals Cr, Fe and Co too low in energy beside many of their compounds, so one that has been made can seem unstable, most of all where that element is among its competing phases."], "caution": "The crystal's structure or ground state is in some doubt; see the notes after the results.", "values": {"plasma_frequency_eV": 2.78, "rms_fermi_velocity_1e5_m_per_s": 4.2, "resistivity_times_mean_free_path_1e-16_ohm_m2": 29.1}, "structure": {"cell": {"a": 8.884}, "sites": [["La", "8c", 0.25, 0.25, 0.25], ["Co", "4a", 0, 0, 0], ["Ga", "24e", 0.2802, 0, 0]], "relaxed_in": "r²SCAN", "starting_structure": "a calculated one from the Alexandria database"}, "ground_state": {"method": "r²SCAN", "program": "dft", "energy_above_hull_meV_per_atom": 69, "magnetic_order": "antiferromagnetic", "kind_of_order_is_decided_in_this_method": false}, "notes_on_the_results": {"notes": ["On their own k-mesh, these sums have 0.33 states per eV and atom at the Fermi level.", "The remaining notes are on the crystal's structure and ground state.", "The magnetic order is undecided, since the lowest states are too close to rank with confidence. Only some starts reach its moments, and DFT often gives such a metal moments that the real one lacks, so this one's may not be real."]}, "run_times": {"this_property": ["r²SCAN single point with band energies, 10 runs (18 atoms, 256 k-points, spin-polarised): from 29 s (bands at 32 k-points) to 2.4 min (bands at 320 k-points) on 16 vCPUs (AMD EPYC), summing to 15 min.", "BoltzTraP2, band interpolation and Boltzmann transport, 5 runs (18 atoms, 16 bands): from 4 s (32 irreducible k-points) to 13 s (990 irreducible k-points) on 4 vCPUs (AMD EPYC), summing to 35 s.", "Together these used 4.1 vCPU-hours."]}}